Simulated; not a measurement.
{"formula": "Sr3Pt3Ge", "space_group": "C2/m", "property": "Bader charges", "method": {"name": "r²SCAN, with Bader's analysis of the density", "program": "our DFT code", "known_error": "In our tests on over 100 crystals, our DFT code's and VASP's mean charges of an element differed by 0.01 e in the median, and by about 0.3 e at most, in perchlorates, where our DFT code's match a calculation with all the electrons."}, "notes": ["Sites are numbered by element in the order of the structure's list, and are given only where an element's atoms differ by 0.05 e or more.", "A Bader charge is not an oxidation state: in a salt it's usually smaller, and in an alloy it also counts how the atoms share the space.", "Our own script averages the atoms' charges, and gives any maximum of the density on a bond between two like atoms of a non-metal or metalloid to those atoms.", "Electrons between the atoms, as in an electride, count as an atom's unless the density has a maximum there.", "The values leave out spin–orbit coupling."], "values": {"mean_charges_e": {"Sr": 1.35, "Pt": -1.4, "Ge": 0.15}, "charges_of_unlike_sites_e": {"Pt1": -1.23, "Pt2": -1.5, "Pt3": -1.47}, "mean_basin_volumes_Å3": {"Sr": 19.7, "Pt": 32.5, "Ge": 18.1}}, "structure": {"cell": {"a": 11.029, "b": 4.452, "c": 15.228, "beta": 110.8}, "sites": [["Sr", "4i", 0.0243, 0, 0.3833], ["Sr", "4i", 0.1016, 0, 0.9245], ["Sr", "4i", 0.253, 0, 0.2274], ["Pt", "4i", 0.3455, 0, 0.457], ["Pt", "4i", 0.3911, 0, 0.9204], ["Pt", "4i", 0.4325, 0, 0.7549], ["Ge", "4i", 0.2598, 0, 0.596]], "relaxed_in": "r²SCAN", "starting_structure": "a calculated one from the Alexandria database"}, "ground_state": {"method": "r²SCAN", "program": "our DFT code", "energy_above_hull_meV_per_atom": 68, "magnetic_order": "none"}, "run_times": {"this_property": ["Our DFT code, r²SCAN single point with Bader charges (14 atoms, 288 k-points): 38 s on 16 vCPUs (Intel Xeon)."]}}